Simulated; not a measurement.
{"formula": "MgH10As4O16", "space_group": "P-1", "property": "relaxed structure and formation energy", "method": {"name": "r²SCAN+rVV10", "program": "dft", "known_error": "On molecular and organic crystals with hydrogen in our tests, none with a Hubbard U, it put 14 formation energies 0.1 eV per atom below their measured enthalpies, and made volumes 5% too small, on average. Its competing phases and elements may have used any of our builds. Put on one zero, their energies agreed within 0.13 meV per atom in nine of ten, but about one magnetic run in fifty ended in another state."}, "notes": ["A learned potential took the relaxation's first steps, and DFT finished it. No distortion of lower symmetry was looked for, except any that an order of spins or orbitals brings, so the crystal may be unstable against one.", "The hull is built from a list of measured and predicted phases of these elements, in the same method. Most of those were relaxed by a learned potential and then loosely by DFT, which in a few left the potential's cell as it was.", "The formation energy leaves out zero-point energy, which matters with so much hydrogen.", "A label such as H1 counts that element's sites, in the structure's order.", "Our list of phases has no other structure of this formula, so none was compared.", "The gap in r²SCAN+rVV10 is typically 20 to 30% too narrow, by our tests."], "structure": {"cell": {"a": 5.435, "b": 7.276, "c": 8.24, "alpha": 99.81, "beta": 99.02, "gamma": 92.8}, "sites": [["Mg", "1a", 0, 0, 0], ["H", "2i", 0.0072, 0.3637, 0.2382], ["H", "2i", 0.2122, 0.137, 0.5597], ["H", "2i", 0.3517, 0.3232, 0.9556], ["H", "2i", 0.3851, 0.907, 0.2694], ["H", "2i", 0.4159, 0.4217, 0.3571], ["As", "2i", 0.0413, 0.3226, 0.7439], ["As", "2i", 0.4218, 0.8292, 0.7764], ["O", "2i", 0.0899, 0.2308, 0.546], ["O", "2i", 0.138, 0.8157, 0.8258], ["O", "2i", 0.1156, 0.8322, 0.1779], ["O", "2i", 0.1205, 0.4878, 0.2787], ["O", "2i", 0.3195, 0.405, 0.8688], ["O", "2i", 0.3399, 0.1597, 0.0675], ["O", "2i", 0.4298, 0.6419, 0.6195], ["O", "2i", 0.4455, 0.0239, 0.6841]], "relaxed_in": "r²SCAN+rVV10", "before_relaxation": {"source": "a calculated one from the Open Quantum Materials Database", "space_group": "P-1", "cell": {"a": 5.379, "b": 7.245, "c": 8.207, "alpha": 100.01, "beta": 99.1, "gamma": 93.07}, "sites": [["Mg", "1a", 0, 0, 0], ["H", "2i", 0.0154, 0.3575, 0.2363], ["H", "2i", 0.2172, 0.1315, 0.5614], ["H", "2i", 0.3517, 0.32, 0.9577], ["H", "2i", 0.3795, 0.9091, 0.269], ["H", "2i", 0.4201, 0.4341, 0.3547], ["As", "2i", 0.0369, 0.3217, 0.7412], ["As", "2i", 0.4158, 0.8241, 0.7741], ["O", "2i", 0.0906, 0.2249, 0.5409], ["O", "2i", 0.1226, 0.8117, 0.8235], ["O", "2i", 0.1238, 0.8388, 0.1801], ["O", "2i", 0.1344, 0.4883, 0.2792], ["O", "2i", 0.3198, 0.4073, 0.8714], ["O", "2i", 0.3442, 0.1611, 0.0624], ["O", "2i", 0.4203, 0.6291, 0.6183], ["O", "2i", 0.4431, 0.0206, 0.6791]]}}, "values": {"formation_energy_eV_per_atom": -1.333, "energy_above_hull_meV_per_atom": 10, "cohesive_energy_eV_per_atom": 4.01, "band_gap_eV": 4.66, "gap_is_direct": false, "least_direct_gap_eV": 4.71, "density_g_per_cm3": 3.1, "volume_Å3_per_atom": 10.2, "magnetic_order": "none", "dimensions_of_bonding": 1, "is_polar": false, "nearest_neighbours_Å": {"H–O": 0.98, "As–O": 1.65, "Mg–O": 2.05}, "neighbours": {"Mg": "6 O (2 at 2.05, 2 at 2.08 and 2 at 2.10 Å) [MgO₆ octahedron]", "H1": "1 O at 1.04 Å, facing 1 O at 1.46 Å (O–H···O 176°)", "H2 and H5": "1 O at 0.98 to 0.99 Å, facing 1 O at 1.76 to 1.82 Å (O–H···O 153 to 166°)", "H3 and H4": "1 O at 1.01 Å, facing 1 O at 1.56 to 1.63 Å (O–H···O 165 to 169°)", "As1 and As2": "4 O at 1.65 to 1.73 Å [AsO₄ tetrahedron, angles 105 to 116°]", "O1, O4, O5, O7 and O8": "1 H at 0.98 to 1.04 Å and 1 As at 1.69 to 1.73 Å", "O2, O3 and O6": "1 H at 1.46 to 1.63 Å (bonded to another atom), 1 As at 1.65 to 1.66 Å and 1 Mg at 2.05 to 2.10 Å"}, "lowest_mixture_of_other_formulas": [{"formula": "H5As3O10", "space_group": "P-1", "share_of_atoms": 0.387, "formation_energy_eV_per_atom": -1.202, "structure_is_from": "the Materials Project"}, {"formula": "H2O", "space_group": "R-3", "share_of_atoms": 0.323, "formation_energy_eV_per_atom": -1.067, "structure_is_from": "the Materials Project"}, {"formula": "MgAs2O6", "space_group": "P-31m", "share_of_atoms": 0.29, "formation_energy_eV_per_atom": -1.84, "structure_is_by_analogy": true}], "energy_above_that_mixture_meV_per_atom": 10}, "notes_on_the_results": {"notes": ["Through its 6 O, Mg shares corners with 6 As. Through its 4 O, As1 shares a corner with 1 Mg. Through its 4 O, As2 shares corners with 2 Mg.", "The strongest bonds, judged by their lengths, form chains, and the shortest contact between those is H–O at 1.46 Å. Between atoms other than H it is O–O at 2.50 Å.", "The formation energy is relative to hcp Mg, H₂ molecules, grey As and O₂ molecules.", "No moments survive from a start with parallel spins.", "The band gap is indirect, from the zone-boundary point k = (0, 0.5, −0.5) to Γ. The least direct gap lies at Γ. Here k is in the reciprocal axes of the conventional cell."]}, "run_times": {"relaxation_and_ground_state": ["The learned potential PET-MAD, first guess at the structure, which DFT may not use (31 atoms): 16 s on 4 vCPUs (AMD EPYC).", "r²SCAN+rVV10 single point (31 atoms, 40 k-points, spin-polarised): 10 s on 16 vCPUs (AMD EPYC).", "r²SCAN+rVV10 relaxation, 2 runs (31 atoms): 16 s (40 k-points, 12 steps) and 21 s (140 k-points, 2 steps) on 16 vCPUs.", "r²SCAN+rVV10 single point with band energies, 2 runs (31 atoms, 40 k-points): 9 s (bands at 30 k-points) and 19 s (bands at 129 k-points) on 16 vCPUs.", "Together these used 21 vCPU-minutes."]}}